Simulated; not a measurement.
{"formula": "Ti2GeSi3", "space_group": "Pmmn", "property": "plasma frequency and Fermi velocity", "method": {"name": "r²SCAN", "program": "The DFT code and BoltzTraP2 26.3.1", "known_error": "In our tests on 28 metals, its plasma frequencies missed the measured ones by 13% in the median and were mostly too high, most of all in the magnets Fe and FeSn, at 1.7 and 2.6 times the measured."}, "notes": ["BoltzTraP2 interpolated the bands from 3780 irreducible k-points. The sums over the Fermi surface are at 300 K, without spin–orbit coupling. The plasma frequency is Drude's, unscreened. All electrons are taken to have one mean free path λ, which isn't calculated. Correlations that make electrons heavier are left out."], "values": {"plasma_frequency_eV": 2.92, "rms_fermi_velocity_1e5_m_per_s": 4.6, "resistivity_times_mean_free_path_1e-16_ohm_m2": 27.7, "lowest_plasma_frequency_eV": 1.94, "highest_plasma_frequency_eV": 3.47, "resistivity_times_mean_free_path_along_best_axis_1e-16_ohm_m2": 20.5, "resistivity_times_mean_free_path_along_worst_axis_1e-16_ohm_m2": 53.1}, "structure": {"origin_choice": 2, "cell": {"a": 3.553, "b": 3.582, "c": 13.816}, "sites": [["Ti", "2a", 0.25, 0.25, 0.1443], ["Ti", "2b", 0.25, 0.75, 0.3567], ["Ge", "2a", 0.25, 0.25, 0.8074], ["Si", "2a", 0.25, 0.25, 0.4999], ["Si", "2b", 0.25, 0.75, 0], ["Si", "2b", 0.25, 0.75, 0.6856]], "relaxed_in": "r²SCAN", "starting_structure": "an ordered model of a disordered alloy, made by putting other elements into a structure from the Materials Project or the Crystallography Open Database and relaxing it with the learned potential PET-OMat"}, "ground_state": {"method": "r²SCAN", "program": "dft", "energy_above_hull_meV_per_atom": 38, "magnetic_order": "none"}, "notes_on_the_results": {"notes": ["The plasma frequency is 3.47 eV along b, 3.13 along a and 1.94 along c, with a root mean square of 2.92.", "The resistivity times λ is 20.5 × 10⁻¹⁶ Ω m² along b, 24.5 along a and 53.1 along c, with a harmonic mean of 27.7."]}, "run_times": {"this_property": ["r²SCAN single point with band energies, 11 runs (12 atoms, 256 k-points): from 7 s (bands at 96 k-points) to 28 s (bands at 1,260 k-points) on 16 vCPUs (AMD EPYC), summing to 3.0 min.", "BoltzTraP2, band interpolation and Boltzmann transport, 4 runs (12 atoms): from 3 s (6 bands, 96 irreducible k-points) to 9 s (7 bands, 1,400 irreducible k-points) on 4 vCPUs (AMD EPYC), summing to 20 s.", "BoltzTraP2, band interpolation and Boltzmann transport (12 atoms, 7 bands, 3,780 irreducible k-points): 1.8 min on 32 vCPUs (Intel Xeon).", "Together these used 1.8 vCPU-hours."]}}